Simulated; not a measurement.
{"formula": "Zr2Ni", "space_group": "I4/mcm", "property": "the elastic constants, and the bulk, shear and Young's moduli, in HSE06+D3", "method": {"name": "small strains in HSE06, starting from the crystal as relaxed in HSE06+D3", "program": "dft", "run_in": "HSE06+D3", "as_run": ["The DFT code strained the relaxed crystal in HSE06+D3. Its stresses are corrected for a coarse k-mesh by runs of r²SCAN+rVV10. r²SCAN has next to no gap there, so that correction is rough."], "by_quantity": ["elastic constant C₁₁, elastic constant C₁₂, elastic constant C₁₃, elastic constant C₃₃, elastic constant C₄₄, elastic constant C₆₆: HSE06+D3; from a calculation that gave no moduli"], "in_general": "The crystal is relaxed in HSE06, with D3 dispersion if its ground state is in HSE06+D3 or has layers, chains or molecules, and strained slightly along each independent direction, in its magnetic order. Each cell's atoms are relaxed on a coarse k-mesh, and r²SCAN's change of stress on a fine one corrects for that, except in magnetic, correlated or nearly gapless insulators. The moduli are Hill's means at 0 K. The DFT code relaxes the crystal and each strained cell's atoms, and gives the stresses. Our own scripts combine them and fit the constants."}, "caution": "Some of these results are doubtful; see the notes after them.", "structure": {"cell": {"a": 6.33, "c": 5.17}, "sites": [["Zr", "8h", 0.163, 0.663, 0], ["Ni", "4a", 0, 0, 0.25]], "relaxed_in": "HSE06+D3", "starting_structure": "a measured one from the Crystallography Open Database"}, "values": {"bulk_modulus_in_HSE06+D3_in_GPa": null, "shear_modulus_in_HSE06+D3_in_GPa": null, "Young's_modulus_in_HSE06+D3_in_GPa": null}, "notes_on_the_results": {"notes": ["The DFT code strained the relaxed crystal in HSE06+D3. Its stresses are corrected for a coarse k-mesh by runs of r²SCAN+rVV10. r²SCAN has next to no gap there, so that correction is rough.", "Elastic constants in GPa (atoms relaxed under strains of about 2%, x along a and y in the plane of a and b): C₁₁ = 181, C₁₂ = 160, C₁₃ = 89.9, C₃₃ = 190, C₄₄ = 26.8, C₆₆ = −5.5.", "The crystal is mechanically unstable, and has no moduli: the strain ε₆ lowers its energy.", "With 216 k-points on the coarse mesh in place of 125, it isn't clearly stable either."], "on_the_method": {"caveats": ["The crystal is mechanically unstable, and has no moduli: the strain ε₆ lowers its energy.", "With 216 k-points on the coarse mesh in place of 125, it isn't clearly stable either."]}}, "run_times": {"this_calculation": ["r²SCAN+rVV10 relaxation in a fixed cell for the elastic constants, 5 runs (6 atoms, 13×13×13 k-mesh): from 23 s (3 steps) to 84 s (5 steps) on 16 vCPUs (AMD EPYC), summing to 3.6 min.", "HSE06+D3 relaxation in a fixed cell for the elastic constants, 4 runs (6 atoms, 5×5×5 k-mesh): from 56 s (3 steps) to 2.5 min (4 steps) on 16 vCPUs (AMD EPYC), summing to 6.7 min.", "r²SCAN+rVV10 single point for the elastic constants, 8 runs (6 atoms): from 7 s (5×5×5 k-mesh) to 18 s (6×6×6 k-mesh) on 4 vCPUs, summing to 93 s.", "r²SCAN+rVV10 single point for the elastic constants, 4 runs (6 atoms, 13×13×13 k-mesh): 10 to 15 s each on 16 vCPUs (AMD EPYC), summing to 52 s.", "HSE06+D3 single point for the elastic constants, 4 runs (6 atoms, 6×6×6 k-mesh): 70 s to 2.0 min each on 16 vCPUs, summing to 6.3 min.", "Together these used 4.8 vCPU-hours."]}}